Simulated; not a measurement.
{"subject": "Diffusion of one H adatom on Cu(110)", "series": ["Adatoms on Cu(110), in which the adatom changes", "H adatoms on metals' fcc (110) faces, in which the substrate's metal changes"], "substrate": "The cell has Cu₈₄ and one adatom, in 10.07 × 10.68 Å at 90°, and is 23.1 Å high. It was cut from the fcc crystal (a = 3.561 Å in r²SCAN+rVV10), with close-packed rows along x, and its lowest 36 atoms are held. The clean slab was relaxed in each semilocal method, also from one random shake, which found nothing lower by over 0.02 eV. No other reconstruction was tried, whatever the real face does.", "method": {"r²SCAN+rVV10": "Plane-wave PAW in the DFT code, with a cutoff of 510 eV (the middle of a smooth one), 3 × 3 k-points centred on Γ, Gaussian smearing of 0.15 eV extrapolated to zero, and a dipole correction. Sites and saddles were run without spin, unless a test of each found a lower magnetic state. Each site and saddle is converged to 0.03 eV/Å on DFT's own forces, and each saddle's DFT curvature along its path is negative or nearly zero, unless a doubt says otherwise. Forces had an SCF tolerance of 1e-6 eV an atom, which is looser than the default. Each energy had the default, and the program's search for lower electronic states.", "PBEsol": "Converged in the same way at its own lattice constant (+0.1%), with a cutoff of 510 eV. Its points began at r²SCAN+rVV10's, and it had no search of its own for other sites or paths.", "RPBE": "Converged in the same way at its own lattice constant (+3.2%), with a cutoff of 510 eV. Its points began at r²SCAN+rVV10's, and it had no search of its own for other sites or paths.", "search": "The learned potential PET-MAD-S v1.6.0, corrected to this case's 23 r²SCAN+rVV10 points, proposed the structures. From 7 unlike places it found 3 sites and traced 6 paths between sites. Exchange with the surface's atoms isn't covered. Every energy here is DFT's, but which sites a saddle joins, and the stability of each point in other directions, rest on that corrected potential.", "left_out": "The energies have no zero-point or thermal part, and no spin–orbit coupling. The cell is neutral, and the surface has no defects but those named."}, "known_errors": ["Against 87 measured barriers on flat faces, mostly of metals, r²SCAN+rVV10's median error is 26% (0.08 eV), more often too high than too low, which misses our mark of 20%. Between cases that share an adatom or a substrate and differ by over 0.1 eV, it has the right order in 169 of 186 pairs, with a mean error of 47% of the mean difference. The measurements have errors too, and those of different laboratories sometimes differ severalfold. On the 67 that all three have, the median errors are 25% in r²SCAN+rVV10, 26% in PBEsol and 19% in RPBE.", "Against 26 measured adsorption energies of metal atoms, nearly all on metals, r²SCAN+rVV10's median error is 26% (0.53 eV; always guessing the measured median gives 15%), and it binds too strongly in 21. That misses our mark of 10%.", "A harder search from other starts, begun on another potential, was made for 24 random cases of this sort. It changed none of 31 barriers by over 0.03 eV, and 2 more had a value in only one of the searches. Rearranged structures are only met by chance, and it met one over 0.1 eV below the usual search's lowest in 1 of those cases. In one its lowest site was 1.6 eV (20%) higher.", "In 15 random cases on flat metals, two more layers with a finer k-mesh and more vacuum changed barriers by a mean of 0.01 eV (2% of their mean size) and at most 0.03 eV, and adsorption energies by a mean of 0.04 eV (1% or less of their mean size) and at most 0.14 eV. In 1 case the larger cell gave no barrier. In one more the two cells' lowest sites were unlike structures, 2.8 eV apart.", "In 11 random cases on flat metals, a wider cell changed barriers by a mean of 0.01 eV (3% of their mean size) and at most 0.07 eV, and adsorption energies by a mean of 0.04 eV (1% of their mean size) and at most 0.11 eV. In one more the two cells' lowest sites were unlike structures, 1.1 eV apart."], "meanings": "An adsorption energy is from the clean slab and the free atom, and is negative where the atom binds. A barrier for hopping is the highest saddle on the lowest route that was found from the adatom's lowest site to a copy of it, less that site's energy. A structure counts as rearranged, and not as a site, if an atom of the slab has left its place, or if the adatom lies over 2 Å below where it would touch the slab from above (by covalent radii).", "energies_eV": {"barrier for hopping, in the easiest direction": {"r²SCAN+rVV10": 0.154, "PBEsol": 0.138, "RPBE": 0.158}, "adsorption energy": {"r²SCAN+rVV10": -2.588, "PBEsol": -2.637, "RPBE": -2.284}}, "agreement_between_methods": ["The barrier for hopping spans 0.020 eV among these 3 methods, or 13% of their mean size.", "The adsorption energy spans 0.353 eV among these 3 methods, or 14% of their mean size.", "They agree on the sign of each energy that more than one of them gives."], "rates_per_second": {"about": "At 25, 100, 250 and 400 °C, for crossing one copy of that saddle from the site that its barrier counts from, by transition-state theory with no tunnelling or recrossing. Every method takes r²SCAN+rVV10's prefactors, which treat the adatom alone, on a held slab, as a quantum harmonic oscillator. The prefactors haven't been checked against measurements, and an error of 0.1 eV in a barrier changes a rate 49-fold at 25 °C and 5.6-fold at 400 °C.", "hopping, in the easiest direction": {"prefactor": "3.5e13, 3.0e13, 2.6e13, 2.4e13 (from vibrations of 20.6, 29.4 and 32.5 THz at the site, and 25.9 and 34.8 THz across the saddle)", "note": "The barrier is under 3 kT from 400 °C in r²SCAN+rVV10, PBEsol and RPBE. The motion is then no longer by separate hops, and the rate is only a scale.", "r²SCAN+rVV10": "8.7e10, 2.5e11, 8.5e11, 1.7e12", "PBEsol": "1.6e11, 4.1e11, 1.2e12, 2.2e12", "RPBE": "7.5e10, 2.2e11, 7.7e11, 1.6e12", "fastest_over_slowest": "2.2, 1.9, 1.6, 1.4"}}, "routes_in_r²SCAN+rVV10": {"barrier for hopping, in the easiest direction": "Routes of this height span the whole plane. On the corrected potential one of them has 2 moves, of 1.5 and 1.5 Å, and advances by (2.5, 0.0) Å."}, "sites_and_saddles_in_r²SCAN+rVV10": {"lowest site": {"place": "0.8 Å from a hollow of the trough", "nearest_neighbours_A": "2 Cu at 1.69, 1 Cu at 1.79", "height_over_the_clean_slab's_outermost_atom_A": 0.52, "most_displaced_atom_of_the_slab": "Cu, by 0.07 Å", "adatom's_Bader_charge_e": -0.3, "adatom's_Hirshfeld_moment_muB": 0.0, "change_in_the_work_function_eV": -0.02, "atoms_around_the_adatom_A": "H 0.00 0.00 0.00; Cu -1.27 1.00 -0.50; Cu 1.27 1.00 -0.50; Cu 0.00 -0.82 -1.59; Cu -1.27 -2.64 -0.51; Cu 1.27 -2.64 -0.52; Cu -2.53 -0.81 -1.66; Cu 2.53 -0.81 -1.66; Cu 0.00 2.78 -1.69; Cu -1.26 0.98 -2.96; Cu 1.26 0.97 -2.96; Cu -3.78 0.98 -0.53; Cu 3.78 0.98 -0.53; Cu -2.51 2.75 -1.66; Cu 2.51 2.75 -1.66; Cu -1.25 -2.58 -2.95; Cu 1.26 -2.58 -2.95"}, "saddle of the hop": {"energy_over_the_lowest_site_eV": 0.154, "place": "0.6 Å from a hollow of the trough", "nearest_neighbours_A": "1 Cu at 1.67, 1 Cu at 1.69", "height_over_the_clean_slab's_outermost_atom_A": 0.43, "most_displaced_atom_of_the_slab": "Cu, by 0.04 Å", "adatom's_Bader_charge_e": -0.27, "adatom's_Hirshfeld_moment_muB": 0.0, "change_in_the_work_function_eV": -0.04, "adatom's_rough_share_of_the_motion_along_the_path": 0.94, "atoms_around_the_adatom_A": "H 0.00 0.00 0.00; Cu 0.56 0.30 -1.54; Cu -0.72 -1.47 -0.42; Cu -0.71 2.06 -0.42; Cu 1.81 -1.49 -0.42; Cu -2.00 0.29 -1.60; Cu 1.83 2.11 -0.43; Cu -0.72 -1.50 -2.88; Cu 3.08 0.30 -1.58; Cu -3.25 -1.49 -0.44; Cu -0.72 2.08 -2.87; Cu 0.54 -3.27 -1.58; Cu 1.80 -1.49 -2.87; Cu -3.24 2.08 -0.44; Cu 1.80 2.07 -2.87; Cu -1.97 -3.26 -1.56; Cu 0.54 0.29 -4.09; Cu 0.54 3.85 -1.57"}, "other site 1": {"energy_over_the_lowest_site_eV": 0.039, "place": "a long bridge, in the trough", "nearest_neighbours_A": "4 Cu at 1.81", "height_over_the_clean_slab's_outermost_atom_A": 0.18, "most_displaced_atom_of_the_slab": "Cu, by 0.04 Å", "adatom's_Bader_charge_e": -0.28, "adatom's_Hirshfeld_moment_muB": 0.0, "change_in_the_work_function_eV": -0.04, "atoms_around_the_adatom_A": "H 0.00 0.00 0.00; Cu 0.00 -1.80 -0.18; Cu 0.00 1.80 -0.18; Cu -1.27 0.00 -1.29; Cu 1.27 0.00 -1.29; Cu -2.54 -1.81 -0.18; Cu -2.54 1.82 -0.18; Cu 2.54 -1.81 -0.18; Cu 2.54 1.82 -0.18; Cu 0.00 -1.79 -2.64; Cu 0.00 1.79 -2.64; Cu 3.78 0.00 -1.31; Cu -3.78 0.00 -1.31; Cu -1.25 -3.56 -1.33; Cu 1.26 -3.56 -1.33; Cu -1.25 3.57 -1.33; Cu 1.26 3.57 -1.33; Cu 2.51 -1.78 -2.61; Cu -2.51 -1.78 -2.61; Cu -2.51 1.78 -2.61; Cu 2.51 1.78 -2.61; Cu -1.26 0.00 -3.85; Cu 1.26 0.00 -3.85"}}, "clean_surface": {"work_function_eV": {"r²SCAN+rVV10": 4.44, "PBEsol": 4.48, "RPBE": 4.18}, "top_layer's_d_band_centre_from_the_Fermi_level_eV": {"r²SCAN+rVV10": {"Cu": -2.43}}}, "free_atom": {"moment_muB": {"r²SCAN+rVV10": 1.0, "PBEsol": 1.0, "RPBE": 1.0}}, "run_times": ["r²SCAN+rVV10 relaxation of a bulk metal in the DFT code (1 atoms): 8 s on 8 vCPUs (AMD EPYC).", "r²SCAN+rVV10 relaxation of a clean slab (84 atoms): 425 s on 16 vCPUs (AMD EPYC).", "search for sites and paths on the learned potential PET-MAD-S v1.6.0 (85 atoms): 215 s on 8 vCPUs (AMD EPYC).", "r²SCAN+rVV10 single points that steer the search in the DFT code, 3 runs (85 atoms): 155 to 425 s each on 16 vCPUs (AMD EPYC, Intel Xeon, Intel Xeon 6975P-C).", "search for sites and paths on the learned potential PET-MAD-S v1.6.0, corrected to the DFT points so far, 4 runs (85 atoms): 306 to 538 s each on 8 vCPUs (AMD EPYC).", "r²SCAN+rVV10 points that settle a minimum, and its search for lower states, in the DFT code, 2 runs (85 atoms): 783 to 830 s each on 16 vCPUs (AMD EPYC).", "r²SCAN+rVV10 points that settle a saddle, and its search for lower states, in the DFT code, 3 runs (85 atoms): 221 to 4,268 s each on 16 vCPUs (AMD EPYC, Intel Xeon).", "r²SCAN+rVV10 single point of a clean slab, with the search for lower states, in the DFT code (84 atoms): 486 s on 16 vCPUs (AMD EPYC).", "r²SCAN+rVV10 states of a free atom in the DFT code (1 atoms): 43 s on 8 vCPUs (AMD EPYC).", "r²SCAN+rVV10 single points for the adatom's vibrations in the DFT code, 2 runs (85 atoms): 359 to 382 s each on 16 vCPUs (AMD EPYC, Intel Xeon).", "PBEsol relaxation of a bulk metal in the DFT code (1 atoms): 7 s on 8 vCPUs (AMD EPYC).", "PBEsol relaxation of a clean slab, 2 runs (84 atoms): 30 to 245 s each on 16 vCPUs (AMD EPYC).", "PBEsol single point of a clean slab, with the search for lower states, in the DFT code (84 atoms): 595 s on 16 vCPUs (Intel Xeon 6975P-C).", "PBEsol states of a free atom in the DFT code (1 atoms): 8 s on 8 vCPUs (AMD EPYC).", "PBEsol points that settle a minimum, and its search for lower states, in the DFT code, 2 runs (85 atoms): 270 to 401 s each on 16 vCPUs (AMD EPYC, Intel Xeon).", "PBEsol points that settle a saddle, and its search for lower states, in the DFT code, 2 runs (85 atoms): 717 to 880 s each on 16 vCPUs (AMD EPYC, Intel Xeon).", "RPBE relaxation of a bulk metal in the DFT code (1 atoms): 6 s on 8 vCPUs (AMD EPYC).", "RPBE relaxation of a clean slab, 2 runs (84 atoms): 29 to 254 s each on 16 vCPUs (AMD EPYC).", "RPBE single point of a clean slab, with the search for lower states, in the DFT code (84 atoms): 556 s on 16 vCPUs (Intel Xeon 6975P-C).", "RPBE states of a free atom in the DFT code (1 atoms): 10 s on 8 vCPUs (AMD EPYC).", "RPBE points that settle a minimum, and its search for lower states, in the DFT code, 2 runs (85 atoms): 410 to 500 s each on 16 vCPUs (AMD EPYC).", "RPBE points that settle a saddle, and its search for lower states, in the DFT code, 2 runs (85 atoms): 388 to 1,162 s each on 16 vCPUs (AMD EPYC, Intel Xeon)."]}